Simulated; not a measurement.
{"formula": "Mg3Ag3Al2", "space_group": "Immm", "property": "optical response and colour of a metal", "method": {"name": "r²SCAN", "program": "dft", "known_error": "In our tests on 21 metals, its reflectance near 633 nm missed the measured one by 4 percentage points in the median, but by 19 to 28 in copper, TiN and AuAl₂, and in an earlier test by 38 in VN."}, "notes": ["The spectrum is that of independent particles, without local fields or spin–orbit coupling. The free electrons' damping isn't calculated, but taken as 0.1 eV. The transitions between bands are smeared by 0.1 eV, and their lifetimes, which would smooth peaks and dips, are left out.", "A reflectance is a flat surface's at normal incidence, and the colour is that of its mirror reflection in daylight. They and ε are means over polarisations. The film is free-standing and has that mean ε, and the sunlight is AM1.5G. The sphere is far smaller than the wavelength, and a value for a range is a mean over photon energy.", "r²SCAN puts the filled d bands of Ag too high, so any transitions from them begin too low, in a true metal by some tenths of an eV.", "The lowest plasmon is taken as the first energy at which ε₁ rises through zero with an ε₂ under 2, or under 5 if that zero is sharp. The strongest peak of energy loss can lie far higher. Over 8 eV ε₁ often grazes zero, so the plasmon can be many eV wide, and another zero could have counted. Its energy hasn't been tested against measurement."], "values": {"unscreened_plasma_energy_of_free_electrons_eV": 7.16, "least_unscreened_plasma_energy_over_polarisations_eV": 6.72, "polarisation_of_plasmon_and_onset": "along b", "lowest_plasmon_eV": 10.08, "interband_onset_eV": null, "reflectance_percent": {"450 nm": 78, "550 nm": 81, "633 nm": 81, "650 nm": 82}, "permittivity_at_633_nm": {"ε1": -26, "ε2": 20}, "interband_ε2": {"0.5 eV": 104, "0.75 eV": 65, "1 eV": 46, "1.25 eV": 40, "1.5 eV": 37, "2 eV": 19, "3 eV": 7.6, "5 eV": 1.7}, "plasmonic_quality_−ε1/ε2_at_633_nm": 1.3, "colour_CIELAB": {"L*": 92, "a*": -1, "b*": 1, "C*": 1}, "sunlight_absorbed_by_an_opaque_piece_percent": 19, "daylight_through_a_10_nm_film_percent": 18, "width_of_hyperbolic_range_eV": 0.0, "absorption_of_a_small_sphere_in_water_um2_per_um3": {"400 to 700 nm": 8.5, "700 to 1350 nm": 2.2}, "mean_interband_ε2_from_800_to_2500_nm": 53}, "structure": {"cell": {"a": 3.23, "b": 4.715, "c": 18.62}, "sites": [["Mg", "2a", 0, 0, 0], ["Mg", "4j", 0.5, 0, 0.3757], ["Ag", "2c", 0.5, 0.5, 0], ["Ag", "4j", 0.5, 0, 0.1284], ["Al", "4i", 0, 0, 0.2441]], "relaxed_in": "r²SCAN", "starting_structure": "a calculated one from the Alexandria database"}, "ground_state": {"method": "r²SCAN", "program": "dft", "energy_above_hull_meV_per_atom": 65, "magnetic_order": "none"}, "notes_on_the_results": {"notes": ["The free electrons' plasma energy is 7.16 eV (7.0 along a, 7.8 along b and 6.7 along c). The plasmon is given for light polarised along b, where the crystal conducts best. With the transitions between bands, the lowest plasmon lies at 10.08 eV, where that polarisation's ε₁ rises through zero and ε₂, with the free electrons' part, is 1.0.", "For light polarised along b, the ε₂ of the transitions between bands is already over 1 at 0.3 eV, the lowest energy that is looked at, so no onset is given. A clear window, in which it stays under 1 just above the plasmon, is looked for only where the plasmon lies under 5 eV.", "At 633 nm, by axis, ε is −26 + 19i along a, −30 + 12i along b and −22 + 30i along c. Depending on the polarisation, it reflects 81% along a, 88% along b and 75% along c, a contrast of 13 points.", "The absorption of a small sphere of it in water has no strong, clear peak between 0.5 and 5 eV, but rises to 313 μm² per μm³ by 5 eV. The sphere's plasmon needs ε₁ near −3.5 and a small ε₂."]}, "run_times": {"this_property": ["r²SCAN single point with independent-particle optics (8 atoms, 405 k-points, 91 bands, k·p interpolation between the k-points): 97 s on 4 vCPUs (AMD EPYC)."]}}